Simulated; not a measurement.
{"formula": "Y3CAs", "space_group": "Cmcm", "property": "orbital make-up of the electronic states", "method": {"name": "r²SCAN, with Löwdin's projections of the states", "program": "our DFT code", "known_error": "In our tests on 61 crystals, our DFT code and VASP agreed within 0.05 eV on a centre and 1 point on a share nine times in ten, but another choice of orbitals often changes a share by 10 to 60% of itself, and typically moves a centre by 0.1 eV, or by 0.3 for an early metal's d and 0.7 for a metal's p."}, "notes": ["Our DFT code projects the states on free atoms' orbitals, made orthogonal by Löwdin's method, and our own script averages over energy, so counts and shares are approximate.", "A shell's centre is the mean energy of the middle 80% of its filled states, over all its element's atoms, and its marks are the means around their 10% and 90% points. Its count includes its share of the bonds, so a formally empty shell has one too.", "Energies are from the Fermi level, and states are counted down to −17 eV. A shell may have gaps between its marks, so its centre is a mean and needn't be a level. Weight in a distant band can pull a mark far out, and the centre too.", "Densities of states are of both spins, and are converged to about 5%, except beside narrow peaks and in dips. Those at the Fermi level are averaged over about 0.1 eV, so beside a steep edge they take in its tail.", "The rest of the states lies in shells that aren't named, such as most elements' outer s, or in no orbital, as between the atoms. Most metals' empty p shells aren't projected on, so their neighbours' counts and shares take in part of that weight.", "The d shell of Y is wide enough to take in part of the neighbours' states, so its weight in the filled states and at the Fermi level can be too high.", "The remaining notes are on the crystal's structure and ground state.", "r²SCAN can give a metal moments that are too large, or that the real one lacks, and can choose the wrong order."], "values": {"filled_shells": {"Y 4d": {"electrons_per_atom": 2.0, "centre_eV": null, "lower_mark_eV": null, "upper_mark_eV": -0.4}, "C 2p": {"electrons_per_atom": 3.4, "centre_eV": -1.96, "lower_mark_eV": -3.1, "upper_mark_eV": -1.3}, "As 4s": {"electrons_per_atom": 1.5, "centre_eV": -11.04, "lower_mark_eV": -11.3, "upper_mark_eV": -10.0}, "As 4p": {"electrons_per_atom": 4.0, "centre_eV": -3.04, "lower_mark_eV": -4.2, "upper_mark_eV": -1.6}}, "states_at_the_fermi_level_per_eV_per_atom": 0.44, "mean_states_per_eV_per_atom_in_ranges_from_the_fermi_level": {"−1.5 to 0 eV": 0.42, "−0.3 to 0 eV": 0.42, "0 to 0.3 eV": 0.53, "0 to 1.5 eV": 0.53}, "shares_at_the_fermi_level_percent": {"Y 4d": 87, "C 2p": 4, "As 4p": 2, "the rest": 7}, "states_at_the_fermi_level_per_eV_per_atom_of_its_element": {"Y 4d": 0.64, "C 2p": 0.091, "As 4s": 0.003, "As 4p": 0.048}}, "structure": {"cell": {"a": 3.815, "b": 12.202, "c": 9.397}, "sites": [["Y", "4c", 0, 0.0649, 0.25], ["Y", "8f", 0, 0.3722, 0.0576], ["C", "4a", 0, 0, 0], ["As", "4c", 0, 0.7464, 0.25]], "relaxed_in": "r²SCAN", "starting_structure": "a calculated one from the Open Quantum Materials Database"}, "ground_state": {"method": "r²SCAN", "program": "our DFT code", "energy_above_hull_meV_per_atom": 30, "magnetic_order": "antiferromagnetic"}, "notes_on_the_results": {"notes": ["Part of Y 4d lies far down, among the s bands, which pull its lower mark down to −7.6 eV, and can pull its centre too, which comes out at −2.28 eV, so neither is given as a value.", "Within 1.5 eV of the Fermi level the density of states, per eV and atom and averaged over about 0.1 eV, is highest (0.96) at the lower end of that range. Within 1.5 eV of the Fermi level it is lowest (0.10) at −1.05 eV."]}, "run_times": {"this_property": ["Our DFT code, r²SCAN single point with density of states (20 atoms, 108 k-points, 714-point k-mesh for the density of states, spin-polarised): 1.7 min on 16 vCPUs (AMD EPYC)."]}}